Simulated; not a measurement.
{"material": "In₀.₂₅Al₀.₇₅As₀.₃₁₂₅P₀.₆₈₇₅/Ge on Ge(110)", "family": "junctions between semiconductors of different families", "design": {"substrate": "Ge", "face": "110", "first": "In0.25Al0.75As0.3125P0.6875", "second": "Ge"}, "junction": "In₀.₂₅Al₀.₇₅As₀.₃₁₂₅P₀.₆₈₇₅/Ge on Ge(110)", "substrate": "Ge", "face": "110", "method": "VASP. Each layer is strained to the substrate's lattice and relaxed in r²SCAN+rVV10. Its band edges are HSE06's, plus the shift that spin–orbit coupling gives the valence edge in r²SCAN. A superlattice of the two, relaxed in r²SCAN, lines them up. An alloy's conduction edge is the centre of its lowest unfolded valley. Its valence edge comes from the centre of its cell's three top levels, split again by the standard three-band formula, with its parents' calculated splitting under this strain and the cell's own strength of spin–orbit coupling.", "check_against_measurements": {"summary": "Against 14 measured junctions between families, the barrier for holes missed by 0.38 eV on average and by up to 0.75. Ten have germanium or its tin alloy as one side, six of them from one laboratory, and all ten steps came out too large in size. Only two join a III–V to a II–VI, and both came out about 0.2 eV too small. The other two, with silicon and copper chloride, came out 0.6 eV too small, and silicon-rich layers were left out of these rules after that was seen. Ten were measured on (001), where the offset depends on the interface's make-up, and all were calculated on (110). Barriers for electrons missed by 0.34 on average, their changes were no better than predicting none, and the gaps weren't scored.", "properties": {"barrier for holes": {"bar": "missed, with values 0.38 eV off on average against a bar of 0.34, though its error in a change is 0.17 where predicting no change has 0.49", "least_change_taken_as_resolved": "0.65 eV"}}, "failed": {"barrier for electrons": "an error in a change of 0.34 eV, against a bar of 0.17 and 0.33 for predicting no change"}}, "limits": "The atoms are at rest and the interfaces abrupt. Each layer is taken as coherent and uniform, whether or not it could be grown so. This method's gaps are mostly too small, by up to about 0.3 eV in cubic III–V compounds, 0.5 in cubic II–VI ones and 0.9 in ZnO, so it can close a narrow gap that is really open. Real interfaces between families mix and dope each other, which is left out. Against the centre of the top levels in cells of 256 atoms, in r²SCAN without spin–orbit coupling, an alloy's valence edge was mostly within 0.04 eV, but up to 0.12 too low in alloys of very unlike anions, whose highest, partly localised level lay up to 0.18 above it. The small cell also mixes the valleys, so the conduction edge can lie 0.3 eV above the cell's lowest level, and is then uncertain by about 0.1.", "definition": "A barrier is the step in energy that a carrier meets in passing from the first layer into the second, as the mean of the superlattice's two interfaces. For electrons it is the second layer's conduction edge less the first's, and for holes the first layer's valence edge less the second's.", "barriers_eV": {"HSE06": {"electrons": -0.063, "holes": -1.242}, "HSE06 with spin–orbit coupling": {"electrons": -0.063, "holes": -1.291}}, "alignment_as_calculated": "of type I, with both carriers in the second layer, though its smaller barrier is near enough to zero for the method's error to change the type", "first_layer": {"material": "In0.25Al0.75As0.3125P0.6875", "cell": "one special quasirandom structure of 32 atoms", "unstrained_a_by_Vegards_law_A": 5.632, "mean_strain_in_plane_percent": 0.32, "strain_along_growth_axis_percent": -0.36, "mean_tensile_stress_in_plane_GPa": 0.8, "mean_bond_lengths_A": {"Al–As": 2.45, "Al–P": 2.388, "In–As": 2.586, "In–P": 2.536}, "band_gap_eV": {"HSE06": 2.117, "HSE06 with spin–orbit coupling": 2.07}, "HSE06_valleys_above_conduction_edge_eV": {"X": [0.02, 0.05, 0.0], "Δ": [0.16, 0.16, 0.11], "Γ": [0.7], "L": [0.72, 0.71, 0.75, 0.77]}, "splitting_of_top_two_valence_bands_from_its_parents_under_this_strain_eV": 0.026, "small_cells_own_highest_level_above_the_valence_edge_eV": 0.041, "structure_before_relaxing": {"cell_A": [[7.99, 0.0, 0.0], [0.0, 11.3, 0.0], [0.0, 0.0, 7.95]], "symbols": ["In", "P", "Al", "P", "Al", "As", "In", "P", "Al", "As", "Al", "P", "Al", "P", "In", "As", "Al", "P", "Al", "P", "Al", "P", "In", "P", "Al", "P", "Al", "As", "Al", "P", "Al", "As"], "positions_A": [[0.0, 0.0, 0.994], [0.0, 1.412, 2.981], [1.998, 2.825, 2.981], [1.998, 4.238, 0.994], [0.0, 0.0, 4.969], [0.0, 1.412, 6.956], [1.998, 2.825, 6.956], [1.998, 4.238, 4.969], [0.0, 5.65, 0.994], [0.0, 7.062, 2.981], [1.998, 8.475, 2.981], [1.998, 9.888, 0.994], [0.0, 5.65, 4.969], [0.0, 7.062, 6.956], [1.998, 8.475, 6.956], [1.998, 9.888, 4.969], [3.995, 0.0, 0.994], [3.995, 1.412, 2.981], [5.993, 2.825, 2.981], [5.993, 4.238, 0.994], [3.995, 0.0, 4.969], [3.995, 1.412, 6.956], [5.993, 2.825, 6.956], [5.993, 4.238, 4.969], [3.995, 5.65, 0.994], [3.995, 7.062, 2.981], [5.993, 8.475, 2.981], [5.993, 9.888, 0.994], [3.995, 5.65, 4.969], [3.995, 7.062, 6.956], [5.993, 8.475, 6.956], [5.993, 9.888, 4.969]]}, "structure_after_relaxing": {"cell_A": [[7.99, 0.0, 0.0], [0.0, 11.3, 0.0], [0.0, 0.0, 7.937]], "symbols": ["In", "P", "Al", "P", "Al", "As", "In", "P", "Al", "As", "Al", "P", "Al", "P", "In", "As", "Al", "P", "Al", "P", "Al", "P", "In", "P", "Al", "P", "Al", "As", "Al", "P", "Al", "As"], "positions_A": [[0.017, -0.037, 1.092], [-0.005, 1.566, 3.065], [2.015, 2.878, 2.992], [2.011, 4.33, 1.094], [-0.02, 0.017, 4.862], [0.003, 1.357, 6.862], [2.06, 2.898, 6.936], [2.018, 4.35, 4.862], [-0.014, 5.618, 0.999], [0.012, 7.081, 2.969], [2.068, 8.442, 2.95], [2.116, 9.866, 1.093], [-0.009, 5.628, 4.951], [-0.085, 6.939, 6.947], [2.012, 8.411, 6.956], [2.009, 9.956, 4.849], [3.974, 0.019, 1.036], [4.0, 1.475, 2.972], [5.975, 2.864, 2.987], [5.98, 4.308, 1.106], [4.011, 0.057, 4.924], [3.989, 1.275, 6.958], [5.928, 2.889, 6.943], [5.971, 4.327, 4.851], [4.009, 5.656, 1.041], [3.99, 7.046, 2.983], [5.931, 8.406, 2.988], [5.876, 9.776, 0.989], [4.003, 5.663, 4.915], [4.082, 6.918, 6.94], [5.978, 8.357, 6.923], [5.978, 9.864, 4.95]]}}, "second_layer": {"material": "Ge", "cell": "four atoms", "unstrained_a_by_Vegards_law_A": 5.65, "mean_strain_in_plane_percent": 0.0, "strain_along_growth_axis_percent": -0.0, "mean_tensile_stress_in_plane_GPa": -0.1, "mean_bond_lengths_A": {"Ge–Ge": 2.447}, "band_gap_eV": {"HSE06": 0.812, "HSE06 with spin–orbit coupling": 0.716}, "HSE06_valleys_above_conduction_edge_eV": {"L": [-0.0, -0.0, 0.0, 0.0], "Γ": [0.09], "Δ": [0.24, 0.24, 0.24], "X": [0.44, 0.44, 0.44]}, "r2SCAN_splitting_of_top_two_valence_bands_eV": 0.0, "structure_before_relaxing": {"cell_A": [[3.995, 0.0, 0.0], [0.0, 5.65, 0.0], [0.0, 0.0, 3.995]], "symbols": ["Ge", "Ge", "Ge", "Ge"], "positions_A": [[0.0, 0.0, 0.999], [0.0, 1.412, 2.996], [1.998, 2.825, 2.996], [1.998, 4.238, 0.999]]}, "structure_after_relaxing": {"cell_A": [[3.995, 0.0, 0.0], [0.0, 5.65, 0.0], [0.0, 0.0, 3.995]], "symbols": ["Ge", "Ge", "Ge", "Ge"], "positions_A": [[0.0, 0.0, 0.999], [0.0, 1.412, 2.996], [1.998, 2.825, 2.996], [1.998, 4.238, 0.999]]}}, "superlattice_before_relaxing": {"cell_A": [[7.99, 0.0, 0.0], [0.0, 11.3, 0.0], [0.0, 0.0, 31.854]], "symbols": ["In", "P", "Al", "P", "Al", "As", "In", "P", "Al", "As", "Al", "P", "Al", "P", "In", "As", "Al", "P", "Al", "P", "Al", "P", "In", "P", "Al", "P", "Al", "As", "Al", "P", "Al", "As", "In", "P", "Al", "P", "Al", "As", "In", "P", "Al", "As", "Al", "P", "Al", "P", "In", "As", "Al", "P", "Al", "P", "Al", "P", "In", "P", "Al", "P", "Al", "As", "Al", "P", "Al", "As", "Ge", "Ge", "Ge", "Ge", "Ge", "Ge", "Ge", "Ge", "Ge", "Ge", "Ge", "Ge", "Ge", "Ge", "Ge", "Ge", "Ge", "Ge", "Ge", "Ge", "Ge", "Ge", "Ge", "Ge", "Ge", "Ge", "Ge", "Ge", "Ge", "Ge", "Ge", "Ge", "Ge", "Ge", "Ge", "Ge", "Ge", "Ge", "Ge", "Ge", "Ge", "Ge", "Ge", "Ge", "Ge", "Ge", "Ge", "Ge", "Ge", "Ge", "Ge", "Ge", "Ge", "Ge", "Ge", "Ge", "Ge", "Ge", "Ge", "Ge", "Ge", "Ge", "Ge", "Ge"], "positions_A": [[0.017, 11.263, 1.092], [7.986, 1.566, 3.065], [2.015, 2.878, 2.992], [2.011, 4.33, 1.094], [7.971, 0.017, 4.862], [0.003, 1.357, 6.862], [2.06, 2.898, 6.936], [2.018, 4.35, 4.862], [7.977, 5.618, 0.999], [0.012, 7.081, 2.969], [2.068, 8.442, 2.95], [2.116, 9.866, 1.093], [7.981, 5.628, 4.951], [7.905, 6.939, 6.947], [2.012, 8.411, 6.956], [2.009, 9.956, 4.849], [3.974, 0.019, 1.036], [4.0, 1.475, 2.972], [5.975, 2.864, 2.987], [5.98, 4.308, 1.106], [4.011, 0.057, 4.924], [3.989, 1.275, 6.958], [5.928, 2.889, 6.943], [5.971, 4.327, 4.851], [4.009, 5.656, 1.041], [3.99, 7.046, 2.983], [5.931, 8.406, 2.988], [5.876, 9.776, 0.989], [4.003, 5.663, 4.915], [4.082, 6.918, 6.94], [5.978, 8.357, 6.923], [5.978, 9.864, 4.95], [0.017, 11.263, 9.028], [7.986, 1.566, 11.001], [2.015, 2.878, 10.929], [2.011, 4.33, 9.03], [7.971, 0.017, 12.799], [0.003, 1.357, 14.799], [2.06, 2.898, 14.872], [2.018, 4.35, 12.799], [7.977, 5.618, 8.936], [0.012, 7.081, 10.905], [2.068, 8.442, 10.887], [2.116, 9.866, 9.03], [7.981, 5.628, 12.888], [7.905, 6.939, 14.883], [2.012, 8.411, 14.893], [2.009, 9.956, 12.785], [3.974, 0.019, 8.973], [4.0, 1.475, 10.909], [5.975, 2.864, 10.924], [5.98, 4.308, 9.043], [4.011, 0.057, 12.861], [3.989, 1.275, 14.894], [5.928, 2.889, 14.879], [5.971, 4.327, 12.788], [4.009, 5.656, 8.978], [3.99, 7.046, 10.92], [5.931, 8.406, 10.924], [5.876, 9.776, 8.926], [4.003, 5.663, 12.851], [4.082, 6.918, 14.876], [5.978, 8.357, 14.86], [5.978, 9.864, 12.886], [7.99, 0.0, 16.872], [7.99, 1.412, 18.869], [1.998, 2.825, 18.869], [1.998, 4.238, 16.872], [7.99, 0.0, 20.867], [7.99, 1.412, 22.865], [1.998, 2.825, 22.865], [1.998, 4.238, 20.867], [7.99, 0.0, 24.862], [7.99, 1.412, 26.86], [1.998, 2.825, 26.86], [1.998, 4.238, 24.862], [7.99, 0.0, 28.857], [7.99, 1.412, 30.855], [1.998, 2.825, 30.855], [1.998, 4.238, 28.857], [7.99, 5.65, 16.872], [7.99, 7.062, 18.869], [1.998, 8.475, 18.869], [1.998, 9.888, 16.872], [7.99, 5.65, 20.867], [7.99, 7.062, 22.865], [1.998, 8.475, 22.865], [1.998, 9.888, 20.867], [7.99, 5.65, 24.862], [7.99, 7.062, 26.86], [1.998, 8.475, 26.86], [1.998, 9.888, 24.862], [7.99, 5.65, 28.857], [7.99, 7.062, 30.855], [1.998, 8.475, 30.855], [1.998, 9.888, 28.857], [3.995, 0.0, 16.872], [3.995, 1.412, 18.869], [5.993, 2.825, 18.869], [5.993, 4.238, 16.872], [3.995, 0.0, 20.867], [3.995, 1.412, 22.865], [5.993, 2.825, 22.865], [5.993, 4.238, 20.867], [3.995, 0.0, 24.862], [3.995, 1.412, 26.86], [5.993, 2.825, 26.86], [5.993, 4.238, 24.862], [3.995, 0.0, 28.857], [3.995, 1.412, 30.855], [5.993, 2.825, 30.855], [5.993, 4.238, 28.857], [3.995, 5.65, 16.872], [3.995, 7.062, 18.869], [5.993, 8.475, 18.869], [5.993, 9.888, 16.872], [3.995, 5.65, 20.867], [3.995, 7.062, 22.865], [5.993, 8.475, 22.865], [5.993, 9.888, 20.867], [3.995, 5.65, 24.862], [3.995, 7.062, 26.86], [5.993, 8.475, 26.86], [5.993, 9.888, 24.862], [3.995, 5.65, 28.857], [3.995, 7.062, 30.855], [5.993, 8.475, 30.855], [5.993, 9.888, 28.857]]}, "superlattice_after_relaxing": {"cell_A": [[7.99, 0.0, 0.0], [0.0, 11.3, 0.0], [0.0, 0.0, 31.854]], "symbols": ["In", "P", "Al", "P", "Al", "As", "In", "P", "Al", "As", "Al", "P", "Al", "P", "In", "As", "Al", "P", "Al", "P", "Al", "P", "In", "P", "Al", "P", "Al", "As", "Al", "P", "Al", "As", "In", "P", "Al", "P", "Al", "As", "In", "P", "Al", "As", "Al", "P", "Al", "P", "In", "As", "Al", "P", "Al", "P", "Al", "P", "In", "P", "Al", "P", "Al", "As", "Al", "P", "Al", "As", "Ge", "Ge", "Ge", "Ge", "Ge", "Ge", "Ge", "Ge", "Ge", "Ge", "Ge", "Ge", "Ge", "Ge", "Ge", "Ge", "Ge", "Ge", "Ge", "Ge", "Ge", "Ge", "Ge", "Ge", "Ge", "Ge", "Ge", "Ge", "Ge", "Ge", "Ge", "Ge", "Ge", "Ge", "Ge", "Ge", "Ge", "Ge", "Ge", "Ge", "Ge", "Ge", "Ge", "Ge", "Ge", "Ge", "Ge", "Ge", "Ge", "Ge", "Ge", "Ge", "Ge", "Ge", "Ge", "Ge", "Ge", "Ge", "Ge", "Ge", "Ge", "Ge", "Ge", "Ge"], "positions_A": [[0.049, 11.276, 1.027], [7.987, 1.458, 3.093], [2.008, 2.754, 2.986], [2.004, 4.16, 1.035], [7.97, -0.107, 4.86], [0.004, 1.234, 6.86], [2.056, 2.784, 6.899], [2.017, 4.253, 4.832], [7.992, 5.504, 1.011], [0.01, 6.957, 2.981], [2.062, 8.318, 2.884], [2.098, 9.766, 1.016], [7.978, 5.52, 4.957], [7.904, 6.831, 6.942], [2.011, 8.303, 6.906], [2.011, 9.837, 4.785], [3.947, -0.034, 1.081], [3.993, 1.374, 3.026], [5.978, 2.744, 2.952], [5.987, 4.167, 1.024], [4.011, -0.064, 4.936], [3.987, 1.164, 6.951], [5.931, 2.772, 6.897], [5.969, 4.224, 4.807], [3.994, 5.534, 1.047], [3.989, 6.925, 2.985], [5.934, 8.284, 2.967], [5.899, 9.785, 1.05], [4.004, 5.558, 4.917], [4.082, 6.81, 6.934], [5.979, 8.245, 6.907], [5.976, 9.743, 4.93], [0.017, 11.154, 9.039], [7.986, 1.466, 11.013], [2.015, 2.774, 10.893], [2.009, 4.216, 8.992], [7.975, -0.108, 12.793], [0.0, 1.212, 14.831], [2.045, 2.802, 14.852], [2.016, 4.235, 12.758], [7.977, 5.505, 8.92], [0.012, 6.97, 10.887], [2.069, 8.324, 10.837], [2.114, 9.752, 8.984], [7.98, 5.503, 12.859], [7.904, 6.893, 14.813], [1.992, 8.385, 14.873], [2.012, 9.85, 12.711], [3.971, -0.092, 8.957], [3.999, 1.375, 10.877], [5.975, 2.757, 10.882], [5.981, 4.192, 8.997], [4.009, -0.061, 12.807], [3.997, 1.203, 14.809], [5.948, 2.807, 14.85], [5.973, 4.215, 12.737], [4.009, 5.539, 8.96], [3.989, 6.928, 10.902], [5.93, 8.286, 10.887], [5.876, 9.67, 8.902], [4.004, 5.546, 12.837], [4.08, 6.908, 14.815], [5.995, 8.331, 14.84], [5.977, 9.764, 12.824], [7.962, -0.004, 16.933], [7.981, 1.531, 18.853], [1.998, 2.946, 18.886], [2.005, 4.369, 16.906], [7.992, 0.132, 20.871], [7.99, 1.536, 22.874], [1.998, 2.944, 22.904], [1.997, 4.336, 20.897], [7.99, 0.112, 24.86], [7.989, 1.512, 26.859], [1.996, 2.927, 26.902], [1.999, 4.352, 24.905], [7.99, 0.121, 28.864], [7.998, 1.548, 30.837], [2.024, 2.923, 30.857], [2.004, 4.374, 28.881], [7.973, 5.743, 16.887], [7.986, 7.207, 18.865], [2.001, 8.605, 18.944], [2.001, 9.955, 16.933], [7.993, 5.758, 20.853], [7.992, 7.171, 22.863], [1.998, 8.588, 22.908], [1.996, 10.015, 20.926], [7.99, 5.766, 24.875], [7.99, 7.181, 26.872], [1.995, 8.597, 26.908], [1.997, 10.001, 24.903], [7.994, 5.786, 28.878], [8.001, 7.083, 30.948], [2.02, 8.508, 30.87], [2.001, 10.004, 28.918], [4.022, 0.023, 16.857], [4.003, 1.528, 18.824], [5.99, 2.948, 18.923], [5.985, 4.337, 16.935], [3.993, 0.128, 20.854], [3.995, 1.532, 22.87], [5.992, 2.945, 22.913], [5.993, 4.349, 20.916], [3.996, 0.114, 24.873], [3.998, 1.516, 26.884], [5.995, 2.933, 26.911], [5.992, 4.352, 24.912], [3.997, 0.124, 28.9], [3.984, 1.456, 30.953], [5.964, 2.906, 30.868], [5.988, 4.372, 28.897], [4.012, 5.76, 16.897], [3.999, 7.207, 18.879], [5.989, 8.614, 18.909], [5.989, 9.852, 16.815], [3.991, 5.753, 20.858], [3.993, 7.17, 22.863], [5.992, 8.588, 22.885], [5.994, 10.02, 20.899], [3.995, 5.769, 24.875], [3.997, 7.192, 26.866], [5.996, 8.6, 26.891], [5.993, 10.0, 24.884], [3.994, 5.781, 28.853], [3.991, 7.051, 30.929], [5.979, 8.473, 30.837], [5.991, 9.998, 28.908]]}, "run_times": ["r²SCAN+rVV10 relaxation of a strained layer in VASP, 2 runs (4 to 32 atoms): 65 to 1,703 s each on 16 vCPUs (AMD EPYC, Intel Xeon).", "r²SCAN and HSE06 levels of a strained layer in VASP, 2 runs (4 to 32 atoms): 246 to 754 s each on 16 vCPUs (AMD EPYC, Intel Xeon).", "r²SCAN levels of a strained layer, without and with spin–orbit coupling, in VASP, 2 runs (4 to 32 atoms): 62 to 461 s each on 16 vCPUs (AMD EPYC, Intel Xeon).", "r²SCAN relaxation of the superlattice in VASP (128 atoms): 2,342 s on 60 vCPUs (AMD EPYC)."]}